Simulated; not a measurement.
{"formula": "Sr2NpO4", "space_group": "Pbam", "property": "Mössbauer parameters", "of": {"nucleus": "237Np"}, "method": {"name": "r²SCAN", "program": "dft", "known_error": "In our tests its isomer shifts missed 6 measured ones by 6 mm/s on average, of a range of 92."}, "notes": ["The parameters are for atoms at rest. They are calculated with harder PAW data than usual. Velocities are for the γ ray of 59.54 keV. They are calculated without the U, on the structure and in the magnetic order that r²SCAN+U gave. The coupling is eQVzz, for the ground level's tabulated quadrupole moment Q of +3886 mb (Stone, IAEA, INDC(NDS)-0833, 2021).", "The isomer shift is against NpAl₂, from the density at the nucleus by a straight line that is fitted to the measured shifts of 6 sites. So few sites, of which only one is in a metal, make the known error itself unsure. The one of Np(VI) was missed by 16 mm/s when it was left out of the fit. We haven't compared this nucleus's calculated couplings with measured ones.", "Spin–orbit coupling is left out, which can move the gradients at and beside Np. In our tests it moved some heavy elements' by next to nothing, and Bi's in Bi₂Se₃ by over half.", "The gradients are those of the magnetic state, whose order, uneven filling of the orbitals or slight distortion can give a site a gradient or an asymmetry that the structure's symmetry forbids.", "The remaining notes are on the crystal's structure and ground state.", "The ground state's moments on neptunium are the spins alone, without the orbital moments that spin–orbit coupling brings. The real moments on neptunium, and their order, may be quite different, or they may vanish.", "r²SCAN+U can choose the wrong magnetic order, or give one to a crystal that really has none."], "caution": "The crystal's structure or ground state is in some doubt; see the notes after the results.", "structure": {"cell": {"a": 6.123, "b": 10.397, "c": 3.595}, "sites": [["Sr", "4g", 0.0624, 0.3206, 0], ["Np", "2b", 0, 0, 0.5], ["O", "4g", 0.2266, 0.0438, 0], ["O", "4h", 0.1428, 0.8064, 0.5]], "relaxed_in": "r²SCAN+U (U = 1 eV on Np)", "starting_structure": "a calculated one from the Open Quantum Materials Database"}, "values": {"sites": {"Np": {"isomer_shift_mm_per_s": -7, "quadrupole_coupling_mm_per_s": null}}}, "ground_state": {"method": "r²SCAN+U", "program": "dft", "energy_above_hull_meV_per_atom": 0, "magnetic_order": "ferromagnetic", "kind_of_order_is_decided_in_this_method": false}, "notes_on_the_results": {"notes": ["At Np the calculation gives a quadrupole coupling eQVzz of +81.15 mm/s, from Vzz = +41.5 at 76° to its shortest bond (to O) and η = 0.10, with Vzz in 10²¹ V/m².", "No quadrupole coupling is given as a value, since the f shell may be partly filled, and this calculation can't be relied on for which of its orbitals are filled.", "No hyperfine field is given, since at Np it usually comes mostly from the 5f electrons' orbital moment, which needs spin–orbit coupling.", "The remaining notes are on the crystal's structure and ground state.", "The magnetic order is undecided, since the lowest states are too close to rank with confidence.", "The electrons with a U may settle in several states, and this is the lowest that a search found in this cell."]}, "run_times": {"this_property": ["r²SCAN single point (14 atoms, 48 k-points, spin-polarised): 47 s on 4 vCPUs (Intel Xeon).", "r²SCAN single point (14 atoms, 162 k-points, spin-polarised): 51 s on 16 vCPUs (Intel Xeon).", "r²SCAN single point with electric field gradients (14 atoms, 162 k-points, spin-polarised, 800 eV cutoff): 64 s on 16 vCPUs (Intel Xeon).", "Together these used 34 vCPU-minutes."]}}